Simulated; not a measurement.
{"formula": "Ca2SiS4", "space_group": "Ama2", "property": "phonon spectrum", "method": {"name": "harmonic phonons by finite displacements in r²SCAN", "program": "Our DFT code for the forces and phonopy 4.13 for the interpolation, with our own scripts for the force constants and sums", "known_error": "In our tests of r²SCAN, 11 of 136 crystals with a measured structure had an imaginary mode, and in 7 crystals whose lowest mode was at 20i to 73i cm⁻¹, VASP's lay within 9 cm⁻¹ of it."}, "notes": ["The force constants are from frozen waves at 6 distinct wavevectors, on a superlattice that is at least 11 Å across.", "The LO–TO splitting is from Born charges and ε∞ found by perturbation theory in our DFT code with r²SCAN.", "The optical frequencies at Γ are without the shift of the longitudinal modes.", "The zone's boundary is listed only where a wave doubles the cell.", "The dispersion's lines are in the reciprocal axes of the conventional cell, and run from Γ up to the wave that doubles the primitive cell. A point with * is interpolated, which is least sure for the lowest branches, and can make a real mode imaginary. At ζ = 0 the longitudinal modes have their shift for that direction.", "A negative frequency is an imaginary one.", "Wavevectors q are in the reciprocal axes of the conventional cell. After ≡ comes the shortest equivalent one.", "The remaining notes are on the crystal's structure and ground state.", "The gap in r²SCAN is typically 20 to 30% too narrow, by our tests."], "caution": "Some of these results are doubtful; see the notes after them.", "values": {"has_imaginary_modes": true, "most_imaginary_frequency_cm-1": -36, "most_imaginary_at": "q = (0, 0, 1) ≡ (0, 1, 0)", "highest_frequency_cm-1": 556, "optical_frequencies_at_gamma_cm-1": [32, 86, 88, 90, 100, 114, 124, 131, 139, 154, 159, 162, 172, 173, 174, 181, 183, 201, 214, 220, 226, 233, 236, 239, 241, 267, 267, 272, 287, 317, 317, 390, 396, 495, 497, 519, 520, 532, 545], "highest_longitudinal_frequency_at_gamma_cm-1": 556, "frequencies_at_zone_boundary_cm-1": {"q = (0, 0, 1) ≡ (0, 1, 0)": [-36, 55, 70, 80, 90, 103, 110, 114, 115, 122, 134, 137, 139, 145, 158, 171, 176, 179, 193, 193, 196, 202, 233, 233, 235, 250, 252, 260, 264, 267, 271, 282, 309, 314, 393, 397, 522, 524, 524, 533, 543, 547], "q = (0, 1/2, 1/2)": [5, 54, 56, 85, 89, 95, 101, 119, 121, 133, 135, 136, 139, 155, 158, 177, 178, 181, 184, 190, 193, 194, 196, 226, 239, 242, 247, 257, 273, 278, 278, 280, 312, 325, 394, 395, 507, 508, 531, 533, 535, 547], "q = (1/2, 0, 0)": [45, 45, 55, 55, 67, 67, 106, 106, 120, 120, 132, 132, 146, 146, 172, 172, 176, 176, 186, 186, 204, 204, 228, 228, 232, 232, 241, 241, 267, 267, 300, 300, 318, 318, 393, 393, 496, 496, 525, 525, 552, 552], "q = (1/2, 0, 1) ≡ (1/2, 1, 0)": [45, 45, 68, 68, 92, 92, 114, 114, 124, 124, 136, 136, 140, 140, 166, 166, 185, 185, 189, 189, 194, 194, 233, 233, 241, 241, 258, 258, 265, 265, 278, 278, 310, 310, 395, 395, 523, 523, 535, 535, 540, 540], "q = (1/2, 1/2, 1/2)": [50, 54, 56, 67, 95, 96, 104, 109, 119, 134, 136, 143, 149, 154, 158, 171, 178, 183, 187, 190, 193, 194, 204, 212, 237, 242, 251, 258, 272, 272, 281, 286, 309, 324, 394, 395, 506, 507, 525, 533, 543, 543]}, "dispersion_cm-1": {"(ζ, 0, 0)": {"ζ = 0": [0, 0, 0, 32, 86, 90, 100, 104, 114, 124, 131, 139, 154, 159, 162, 172, 173, 181, 183, 193, 205, 214, 220, 226, 233, 236, 239, 241, 267, 267, 272, 317, 317, 320, 390, 396, 495, 497, 520, 532, 545, 555], "ζ = 1/4*": [25, 28, 42, 43, 75, 82, 103, 105, 113, 123, 135, 137, 149, 153, 167, 173, 173, 181, 183, 190, 204, 208, 223, 228, 232, 234, 239, 241, 267, 267, 282, 313, 317, 319, 391, 395, 495, 496, 521, 529, 548, 554], "ζ = 1/2": [45, 45, 55, 55, 67, 67, 106, 106, 120, 120, 132, 132, 146, 146, 172, 172, 176, 176, 186, 186, 204, 204, 228, 228, 232, 232, 241, 241, 267, 267, 300, 300, 318, 318, 393, 393, 496, 496, 525, 525, 552, 552]}, "(0, ζ, 0)": {"ζ = 0": [0, 0, 0, 32, 86, 88, 90, 100, 114, 131, 139, 140, 159, 162, 172, 173, 174, 175, 183, 186, 201, 220, 222, 226, 233, 236, 241, 245, 267, 267, 280, 287, 317, 326, 390, 396, 497, 519, 520, 525, 538, 545], "ζ = 1/2*": [-21, 47, 51, 74, 85, 89, 97, 103, 111, 124, 130, 135, 149, 162, 165, 171, 174, 175, 187, 196, 200, 208, 226, 229, 239, 245, 248, 254, 265, 267, 271, 285, 313, 321, 392, 397, 510, 522, 524, 529, 539, 546], "ζ = 1": [-36, 55, 70, 80, 90, 103, 110, 114, 115, 122, 134, 137, 139, 145, 158, 171, 176, 179, 193, 193, 196, 202, 233, 233, 235, 250, 252, 260, 264, 267, 271, 282, 309, 314, 393, 397, 522, 524, 524, 533, 543, 547]}, "(0, 0, ζ)": {"ζ = 0": [0, 0, 0, 32, 88, 89, 90, 100, 120, 124, 131, 147, 154, 159, 162, 173, 174, 178, 181, 183, 201, 214, 226, 228, 233, 236, 239, 247, 267, 272, 272, 287, 317, 349, 391, 396, 495, 498, 519, 532, 545, 556], "ζ = 1/2*": [23, 45, 60, 79, 89, 99, 117, 123, 123, 128, 129, 132, 148, 151, 163, 172, 173, 183, 184, 189, 192, 195, 196, 229, 235, 245, 247, 249, 273, 276, 279, 284, 317, 323, 394, 395, 508, 509, 532, 532, 533, 548], "ζ = 1": [-36, 55, 70, 80, 90, 103, 110, 114, 115, 122, 134, 137, 139, 145, 158, 171, 176, 179, 193, 193, 196, 202, 233, 233, 235, 250, 252, 260, 264, 267, 271, 282, 309, 314, 393, 397, 522, 524, 524, 533, 543, 547]}}, "density_of_states": {"bin_width_cm-1": 40, "percent_of_modes": [2, 7, 11, 13, 18, 8, 13, 6, 1, 5, 0, 0, 4, 10], "percent_imaginary": 0.5}, "mean_frequency_cm-1": null, "zero_point_energy_meV_per_atom": null, "vibrational_entropy_J_per_K_mol_atoms": null, "isochoric_heat_capacity_J_per_K_mol_atoms": null}, "structure": {"cell": {"a": 9.447, "b": 9.845, "c": 6.836}, "sites": [["Ca", "4a", 0, 0, 0], ["Ca", "4b", 0.25, 0.1885, 0.4451], ["Si", "4b", 0.25, 0.2695, 0.9593], ["S", "4b", 0.25, 0.0787, 0.8093], ["S", "4b", 0.25, 0.4268, 0.7433], ["S", "8c", 0.0671, 0.2739, 0.1395]], "relaxed_in": "r²SCAN", "starting_structure": "a calculated one from the Open Quantum Materials Database"}, "ground_state": {"method": "r²SCAN", "program": "our DFT code", "energy_above_hull_meV_per_atom": 38, "magnetic_order": "none"}, "notes_on_the_results": {"notes": ["There are imaginary modes at 1 of the 6 wavevectors that were calculated. The lowest calculated mode is 36i cm⁻¹ at the zone-boundary point q = (0, 0, 1) ≡ (0, 1, 0). It has 68% of its kinetic energy on Ca and 32% on S. Ca moves furthest. So the crystal would distort at 0 K, unless zero-point motion prevents it. Heat can make such a structure stable, which harmonic phonons can't show.", "The sums over the modes don't count as values, since they need every mode to be real. With every imaginary mode, which is 0.5% of all, taken as a real one of the same size, the sums over the zone give a mean frequency of 238 cm⁻¹, a zero-point energy of 44.2 meV per atom, and at 298 K an entropy of 28.4 and a heat capacity of 21.8 J/(K·mol of atoms). The lowest gap in the spectrum runs from 349 to 390 cm⁻¹.", "The remaining notes are on the crystal's structure and ground state.", "The crystal lies 38 meV per atom above another structure of this formula, one from the Materials Project in space group Pnma."]}, "run_times": {"this_property": ["Our DFT code, r²SCAN single point, 108 runs: from 7 s (14 atoms, 32 k-points) to 26 s (28 atoms, 16 k-points) on 4 vCPUs (AMD EPYC), summing to 32 min.", "Our DFT code, r²SCAN DFPT permittivity and Born charges with their ground state (14 atoms, 32 k-points, further k-points of its own for the field's response): 14 s on 16 vCPUs (Intel Xeon).", "phonopy, phonon spectrum and thermal properties from given force constants (14 atoms): 3 s on 4 vCPUs (AMD EPYC).", "phonopy, phonon density of states from given force constants (14 atoms): 2 s on 4 vCPUs (AMD EPYC).", "phonopy, phonon dispersion from given force constants (14 atoms): 1 s on 4 vCPUs (AMD EPYC).", "Together these used 2.2 vCPU-hours."]}}